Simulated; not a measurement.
{"series": "Responses to fields and strains: Fluorite oxides with 2 Ti on cation sites, in a cell of 32 formula units, stress-free", "what_changes": "the host", "about": "These values are gathered from the members' own records, and the series may have further members that aren't given here. A pair of members is compared in the methods that have both. The methods disagree on it if two put it in opposite orders, each by more than any stated margin, and it's otherwise too close to tell if one is within that margin. Signs are counted likewise. A percentage is null where the mean size is within the margin. Agreement between methods doesn't show that they're right.", "quantities": [{"quantity": "the polar phase's mean static permittivity", "methods_and_checks": ["DFT, for one domain at 0 K, from structures that the learned potential PET-MAD proposed. Each functional has its own relaxations. Against measurements, the static permittivity of stress-free cells in r²SCAN+rVV10 had errors of −31 to +145% (8 values) in HfO2 and its alloys and −11 to +27% (6 values) in ZrO2 and its alloys."], "members": [{"member": "Hf0.5Zr0.5O2", "r²SCAN+rVV10": 25.2, "r²SCAN": 26.3, "PBEsol": 26.6, "LDA": 24.6, "HSE06": 25.0}, {"member": "HfO2", "r²SCAN+rVV10": 23.0, "r²SCAN": 24.1, "PBEsol": 24.5, "LDA": 22.8, "HSE06": 23.2}, {"member": "ZrO2", "r²SCAN+rVV10": 27.7, "r²SCAN": 28.4, "PBEsol": 29.0, "LDA": 26.5, "HSE06": 27.0}, {"member": "Hf0.75Zr0.25O2", "r²SCAN+rVV10": 24.0, "r²SCAN": 25.2, "PBEsol": 25.5, "LDA": 23.6, "HSE06": 24.2}, {"member": "Hf0.25Zr0.75O2", "r²SCAN+rVV10": 26.5, "r²SCAN": 27.5, "PBEsol": 27.9, "LDA": 25.6, "HSE06": 26.1}], "agreement": {"margin": 0.3, "all methods": {"on_each_member's_sign": {"agree": 5, "disagree": 0}, "on_each_pair's_order": {"agree": 10, "disagree": 0}}, "r²SCAN against r²SCAN+rVV10": {"on_each_member's_sign": {"agree": 5, "disagree": 0}, "on_each_pair's_order": {"agree": 10, "disagree": 0}, "mean_difference": 1.02, "mean_absolute_difference_as_percent_of_the_mean_size": 4.0, "mean_absolute_difference_in_changes_between_members_as_percent_of_their_mean_size": 9.2}, "PBEsol against r²SCAN+rVV10": {"on_each_member's_sign": {"agree": 5, "disagree": 0}, "on_each_pair's_order": {"agree": 10, "disagree": 0}, "mean_difference": 1.42, "mean_absolute_difference_as_percent_of_the_mean_size": 5.6, "mean_absolute_difference_in_changes_between_members_as_percent_of_their_mean_size": 4.2}, "LDA against r²SCAN+rVV10": {"on_each_member's_sign": {"agree": 5, "disagree": 0}, "on_each_pair's_order": {"agree": 10, "disagree": 0}, "mean_difference": -0.66, "mean_absolute_difference_as_percent_of_the_mean_size": 2.6, "mean_absolute_difference_in_changes_between_members_as_percent_of_their_mean_size": 21.0}, "HSE06 against r²SCAN+rVV10": {"on_each_member's_sign": {"agree": 5, "disagree": 0}, "on_each_pair's_order": {"agree": 10, "disagree": 0}, "mean_difference": -0.18, "mean_absolute_difference_as_percent_of_the_mean_size": 1.3, "mean_absolute_difference_in_changes_between_members_as_percent_of_their_mean_size": 20.2}}}, {"quantity": "the polar phase's e33, in C/m²", "methods_and_checks": ["DFT, for one domain at 0 K, from structures that the learned potential PET-MAD proposed. Each functional has its own relaxations. Signs are for an axis along the polarisation, as counted from the fluorite structure. This quantity wasn't checked against measurements in HfO2 or ZrO2."], "members": [{"member": "Hf0.5Zr0.5O2", "r²SCAN+rVV10": -1.8, "r²SCAN": -1.84, "PBEsol": -1.67, "LDA": -1.69, "HSE06": -1.71}, {"member": "HfO2", "r²SCAN+rVV10": -1.55, "r²SCAN": -1.6, "PBEsol": -1.48, "LDA": -1.51, "HSE06": -1.71}, {"member": "ZrO2", "r²SCAN+rVV10": -2.12, "r²SCAN": -1.96, "PBEsol": -1.93, "LDA": -1.92, "HSE06": -1.69}, {"member": "Hf0.75Zr0.25O2", "r²SCAN+rVV10": -1.64, "r²SCAN": -1.71, "PBEsol": -1.55, "LDA": -1.59, "HSE06": -1.75}, {"member": "Hf0.25Zr0.75O2", "r²SCAN+rVV10": -1.95, "r²SCAN": -1.95, "PBEsol": -1.79, "LDA": -1.8, "HSE06": -1.73}], "agreement": {"margin": 0.015, "all methods": {"on_each_member's_sign": {"agree": 5, "disagree": 0}, "on_each_pair's_order": {"agree": 3, "disagree": 6, "too_close_to_tell": 1}}, "r²SCAN against r²SCAN+rVV10": {"on_each_member's_sign": {"agree": 5, "disagree": 0}, "on_each_pair's_order": {"agree": 9, "disagree": 0, "too_close_to_tell": 1}, "mean_difference": 0.0, "mean_absolute_difference_as_percent_of_the_mean_size": 3.5, "mean_absolute_difference_in_changes_between_members_as_percent_of_their_mean_size": 35.2}, "PBEsol against r²SCAN+rVV10": {"on_each_member's_sign": {"agree": 5, "disagree": 0}, "on_each_pair's_order": {"agree": 10, "disagree": 0}, "mean_difference": 0.128, "mean_absolute_difference_as_percent_of_the_mean_size": 7.1, "mean_absolute_difference_in_changes_between_members_as_percent_of_their_mean_size": 21.4}, "LDA against r²SCAN+rVV10": {"on_each_member's_sign": {"agree": 5, "disagree": 0}, "on_each_pair's_order": {"agree": 10, "disagree": 0}, "mean_difference": 0.11, "mean_absolute_difference_as_percent_of_the_mean_size": 6.1, "mean_absolute_difference_in_changes_between_members_as_percent_of_their_mean_size": 29.0}, "HSE06 against r²SCAN+rVV10": {"on_each_member's_sign": {"agree": 5, "disagree": 0}, "on_each_pair's_order": {"agree": 3, "disagree": 6, "too_close_to_tell": 1}, "mean_difference": 0.094, "mean_absolute_difference_as_percent_of_the_mean_size": 11.1, "mean_absolute_difference_in_changes_between_members_as_percent_of_their_mean_size": 104.1}}}, {"quantity": "the polar phase's d33 with its plane clamped, in pm/V", "methods_and_checks": ["DFT, for one domain at 0 K, from structures that the learned potential PET-MAD proposed. Each functional has its own relaxations. Signs are for an axis along the polarisation, as counted from the fluorite structure. This quantity wasn't checked against measurements in HfO2 or ZrO2."], "members": [{"member": "Hf0.5Zr0.5O2", "r²SCAN+rVV10": -4.72, "r²SCAN": -4.92, "PBEsol": -4.56, "LDA": -4.41, "HSE06": -4.46}, {"member": "HfO2", "r²SCAN+rVV10": -3.9, "r²SCAN": -4.08, "PBEsol": -3.88, "LDA": -3.79, "HSE06": -4.42}, {"member": "ZrO2", "r²SCAN+rVV10": -5.95, "r²SCAN": -5.51, "PBEsol": -5.55, "LDA": -5.22, "HSE06": -4.47}, {"member": "Hf0.75Zr0.25O2", "r²SCAN+rVV10": -4.2, "r²SCAN": -4.44, "PBEsol": -4.14, "LDA": -4.05, "HSE06": -4.56}, {"member": "Hf0.25Zr0.75O2", "r²SCAN+rVV10": -5.28, "r²SCAN": -5.34, "PBEsol": -5.0, "LDA": -4.8, "HSE06": -4.55}], "agreement": {"margin": 0.05, "all methods": {"on_each_member's_sign": {"agree": 5, "disagree": 0}, "on_each_pair's_order": {"agree": 3, "disagree": 3, "too_close_to_tell": 4}}, "r²SCAN against r²SCAN+rVV10": {"on_each_member's_sign": {"agree": 5, "disagree": 0}, "on_each_pair's_order": {"agree": 10, "disagree": 0}, "mean_difference": -0.048, "mean_absolute_difference_as_percent_of_the_mean_size": 4.7, "mean_absolute_difference_in_changes_between_members_as_percent_of_their_mean_size": 29.0}, "PBEsol against r²SCAN+rVV10": {"on_each_member's_sign": {"agree": 5, "disagree": 0}, "on_each_pair's_order": {"agree": 10, "disagree": 0}, "mean_difference": 0.184, "mean_absolute_difference_as_percent_of_the_mean_size": 3.8, "mean_absolute_difference_in_changes_between_members_as_percent_of_their_mean_size": 18.9}, "LDA against r²SCAN+rVV10": {"on_each_member's_sign": {"agree": 5, "disagree": 0}, "on_each_pair's_order": {"agree": 10, "disagree": 0}, "mean_difference": 0.356, "mean_absolute_difference_as_percent_of_the_mean_size": 7.4, "mean_absolute_difference_in_changes_between_members_as_percent_of_their_mean_size": 30.3}, "HSE06 against r²SCAN+rVV10": {"on_each_member's_sign": {"agree": 5, "disagree": 0}, "on_each_pair's_order": {"agree": 3, "disagree": 3, "too_close_to_tell": 4}, "mean_difference": 0.318, "mean_absolute_difference_as_percent_of_the_mean_size": 13.9, "mean_absolute_difference_in_changes_between_members_as_percent_of_their_mean_size": 98.3}}}, {"quantity": "the tetragonal phase's mean static permittivity", "methods_and_checks": ["DFT, for one domain at 0 K, from structures that the learned potential PET-MAD proposed. Each functional has its own relaxations. Against measurements, the static permittivity of stress-free cells in r²SCAN+rVV10 had errors of −31 to +145% (8 values) in HfO2 and its alloys and −11 to +27% (6 values) in ZrO2 and its alloys."], "members": [{"member": "Hf0.5Zr0.5O2", "note": "In r²SCAN and HSE06 the tetragonal cell has distorted with the cell's own period, and only 50 to 63% of the Hf and Zr that could have eight bonds keep them. That can halve its permittivity. The other methods are in a less distorted form. In r²SCAN+rVV10 the tetragonal cell would deform if it were wholly free, so its permittivity is only that of a held cell. The other methods weren't tested for that.", "PBEsol": 60.9, "LDA": 50.1, "HSE06": 47.1}, {"member": "HfO2", "note": "In every method the tetragonal cell has distorted with the cell's own period, and only 67 to 73% of the Hf and Zr that could have eight bonds keep them. That can halve its permittivity. In r²SCAN+rVV10 the tetragonal cell would deform if it were wholly free, so its permittivity is only that of a held cell. The other methods weren't tested for that.", "PBEsol": 50.3, "LDA": 49.9, "HSE06": 43.6}, {"member": "ZrO2", "note": "Its own record lists a doubt. In r²SCAN+rVV10 the tetragonal cell would deform if it were wholly free, so its permittivity is only that of a held cell. The other methods weren't tested for that.", "PBEsol": 55.2, "LDA": 42.8, "HSE06": 52.4}, {"member": "Hf0.75Zr0.25O2", "note": "In r²SCAN+rVV10, r²SCAN, PBEsol and HSE06 the tetragonal cell has distorted with the cell's own period, and only 70 to 73% of the Hf and Zr that could have eight bonds keep them. That can halve its permittivity. The other methods are in a less distorted form. In r²SCAN+rVV10 the tetragonal cell would deform if it were wholly free, so its permittivity is only that of a held cell. The other methods weren't tested for that. The tetragonal phase's ions don't respond linearly to fields of ±1 MV/cm in r²SCAN+rVV10, so its linear values may hold only for much smaller ones. The tetragonal phase's atoms moved further after its cell was relaxed, which leaves a stress of 0.6 GPa in LDA.", "PBEsol": 52.5, "LDA": 62.0, "HSE06": 48.0}, {"member": "Hf0.25Zr0.75O2", "note": "Its own record lists a doubt. In r²SCAN+rVV10 the tetragonal cell would deform if it were wholly free, so its permittivity is only that of a held cell. The other methods weren't tested for that.", "PBEsol": 60.5, "LDA": 45.6, "HSE06": 58.9}]}, {"quantity": "the monoclinic phase's mean static permittivity", "methods_and_checks": ["DFT, for one domain at 0 K, from structures that the learned potential PET-MAD proposed. Each functional has its own relaxations. Against measurements, the static permittivity of stress-free cells in r²SCAN+rVV10 had errors of −31 to +145% (8 values) in HfO2 and its alloys and −11 to +27% (6 values) in ZrO2 and its alloys."], "members": [{"member": "Hf0.5Zr0.5O2", "r²SCAN+rVV10": 19.7, "r²SCAN": 20.1, "PBEsol": 20.6, "LDA": 19.5, "HSE06": 19.6}, {"member": "HfO2", "r²SCAN+rVV10": 18.5, "r²SCAN": 18.9, "PBEsol": 19.4, "LDA": 18.5, "HSE06": 18.4}, {"member": "ZrO2", "r²SCAN+rVV10": 21.1, "r²SCAN": 21.4, "PBEsol": 21.8, "LDA": 20.6, "HSE06": 20.8}, {"member": "Hf0.75Zr0.25O2", "r²SCAN+rVV10": 19.0, "r²SCAN": 19.4, "PBEsol": 19.9, "LDA": 19.0, "HSE06": 18.9}, {"member": "Hf0.25Zr0.75O2", "r²SCAN+rVV10": 20.5, "r²SCAN": 20.8, "PBEsol": 21.2, "LDA": 20.1, "HSE06": 20.3}], "agreement": {"margin": 0.2, "all methods": {"on_each_member's_sign": {"agree": 5, "disagree": 0}, "on_each_pair's_order": {"agree": 10, "disagree": 0}}, "r²SCAN against r²SCAN+rVV10": {"on_each_member's_sign": {"agree": 5, "disagree": 0}, "on_each_pair's_order": {"agree": 10, "disagree": 0}, "mean_difference": 0.36, "mean_absolute_difference_as_percent_of_the_mean_size": 1.8, "mean_absolute_difference_in_changes_between_members_as_percent_of_their_mean_size": 4.5}, "PBEsol against r²SCAN+rVV10": {"on_each_member's_sign": {"agree": 5, "disagree": 0}, "on_each_pair's_order": {"agree": 10, "disagree": 0}, "mean_difference": 0.82, "mean_absolute_difference_as_percent_of_the_mean_size": 4.1, "mean_absolute_difference_in_changes_between_members_as_percent_of_their_mean_size": 9.0}, "LDA against r²SCAN+rVV10": {"on_each_member's_sign": {"agree": 5, "disagree": 0}, "on_each_pair's_order": {"agree": 10, "disagree": 0}, "mean_difference": -0.22, "mean_absolute_difference_as_percent_of_the_mean_size": 1.1, "mean_absolute_difference_in_changes_between_members_as_percent_of_their_mean_size": 20.9}, "HSE06 against r²SCAN+rVV10": {"on_each_member's_sign": {"agree": 5, "disagree": 0}, "on_each_pair's_order": {"agree": 10, "disagree": 0}, "mean_difference": -0.16, "mean_absolute_difference_as_percent_of_the_mean_size": 0.8, "mean_absolute_difference_in_changes_between_members_as_percent_of_their_mean_size": 7.5}}}]}